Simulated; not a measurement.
{"formula": "C32H24Br4N8O10Zn", "space_group": "P-1", "property": "electric field gradients and quadrupole couplings", "method": {"name": "r²SCAN+rVV10", "program": "dft", "known_error": "In our tests on 74 crystals, 83 quadrupole couplings of various elements lay typically 10% from the measured ones, and within 25% four times in five, though small ones can be far off."}, "notes": ["The gradients are for atoms at rest. Vzz is the tensor's principal value of largest size. A coupling is the size of eQVzz/h, for the isotope's tabulated quadrupole moment Q (Stone, IAEA, INDC(NDS)-0833, 2021). A site's number counts its element's sites in the structure's order.", "Our tests had no ²H, and no ¹⁴N in a molecule. Where water or a CH₃, NH₃ or NH₄ group turns, a measured coupling is an average, and can be far smaller.", "The remaining notes are on the crystal's structure and ground state.", "The gap in r²SCAN+rVV10 is typically 20 to 30% too narrow, by our tests."], "caution": "Some of these results are doubtful; see the notes after them.", "values": {"sites": {"Zn": {"Vzz_1e21_V_per_m2": -3.12, "asymmetry": 0.95, "isotope": "67Zn", "quadrupole_coupling_size_MHz": 9.21, "highest_NQR_line_MHz": 2.46}, "C1": {"Vzz_1e21_V_per_m2": 1.94, "asymmetry": 0.26}, "C2": {"Vzz_1e21_V_per_m2": 2.57, "asymmetry": 0.86}, "C3": {"Vzz_1e21_V_per_m2": 3.41, "asymmetry": 0.14}, "C4": {"Vzz_1e21_V_per_m2": 2.92, "asymmetry": 0.21}, "C5": {"Vzz_1e21_V_per_m2": 3.14, "asymmetry": 0.24}, "C6": {"Vzz_1e21_V_per_m2": -2.36, "asymmetry": 0.99}, "C7": {"Vzz_1e21_V_per_m2": 2.44, "asymmetry": 0.97}, "C8": {"Vzz_1e21_V_per_m2": 3.1, "asymmetry": 0.77}, "C9": {"Vzz_1e21_V_per_m2": -3.37, "asymmetry": 0.6}, "C10": {"Vzz_1e21_V_per_m2": 2.95, "asymmetry": 0.55}, "C11": {"Vzz_1e21_V_per_m2": 3.21, "asymmetry": 0.61}, "C12": {"Vzz_1e21_V_per_m2": 3.06, "asymmetry": 0.21}, "C13": {"Vzz_1e21_V_per_m2": 3.12, "asymmetry": 0.76}, "C14": {"Vzz_1e21_V_per_m2": -3.23, "asymmetry": 0.56}, "C15": {"Vzz_1e21_V_per_m2": 2.59, "asymmetry": 0.84}, "C16": {"Vzz_1e21_V_per_m2": 3.08, "asymmetry": 0.24}, "O1": {"Vzz_1e21_V_per_m2": -10.7, "asymmetry": 0.87, "isotope": "17O", "quadrupole_coupling_size_MHz": 6.64, "highest_NQR_line_MHz": 1.79}, "O2": {"Vzz_1e21_V_per_m2": -12.6, "asymmetry": 0.43, "isotope": "17O", "quadrupole_coupling_size_MHz": 7.8, "highest_NQR_line_MHz": 2.26}, "O3": {"Vzz_1e21_V_per_m2": -11.9, "asymmetry": 0.87, "isotope": "17O", "quadrupole_coupling_size_MHz": 7.37, "highest_NQR_line_MHz": 1.99}, "O4": {"Vzz_1e21_V_per_m2": 13.0, "asymmetry": 0.05, "isotope": "17O", "quadrupole_coupling_size_MHz": 8.07, "highest_NQR_line_MHz": 2.42}, "O5": {"Vzz_1e21_V_per_m2": -14.5, "asymmetry": 0.85, "isotope": "17O", "quadrupole_coupling_size_MHz": 8.97, "highest_NQR_line_MHz": 2.43}, "N1": {"Vzz_1e21_V_per_m2": -7.43, "asymmetry": 0.25, "isotope": "14N", "quadrupole_coupling_size_MHz": 3.67, "highest_NQR_line_MHz": 2.98}, "N2": {"Vzz_1e21_V_per_m2": -9.8, "asymmetry": 0.38, "isotope": "14N", "quadrupole_coupling_size_MHz": 4.84, "highest_NQR_line_MHz": 4.09}, "N3": {"Vzz_1e21_V_per_m2": -9.75, "asymmetry": 0.35, "isotope": "14N", "quadrupole_coupling_size_MHz": 4.82, "highest_NQR_line_MHz": 4.03}, "N4": {"Vzz_1e21_V_per_m2": -8.6, "asymmetry": 0.47, "isotope": "14N", "quadrupole_coupling_size_MHz": 4.25, "highest_NQR_line_MHz": 3.69}, "H1": {"Vzz_1e21_V_per_m2": 2.85, "asymmetry": 0.06, "isotope": "2H", "quadrupole_coupling_size_MHz": 0.197, "highest_NQR_line_MHz": 0.151}, "H2": {"Vzz_1e21_V_per_m2": 2.7, "asymmetry": 0.07, "isotope": "2H", "quadrupole_coupling_size_MHz": 0.187, "highest_NQR_line_MHz": 0.143}, "H3": {"Vzz_1e21_V_per_m2": 2.77, "asymmetry": 0.08, "isotope": "2H", "quadrupole_coupling_size_MHz": 0.192, "highest_NQR_line_MHz": 0.148}, "H4": {"Vzz_1e21_V_per_m2": 3.07, "asymmetry": 0.12, "isotope": "2H", "quadrupole_coupling_size_MHz": 0.212, "highest_NQR_line_MHz": 0.166}, "H5": {"Vzz_1e21_V_per_m2": 3.41, "asymmetry": 0.11, "isotope": "2H", "quadrupole_coupling_size_MHz": 0.236, "highest_NQR_line_MHz": 0.184}, "H6": {"Vzz_1e21_V_per_m2": 4.28, "asymmetry": 0.1, "isotope": "2H", "quadrupole_coupling_size_MHz": 0.296, "highest_NQR_line_MHz": 0.229}, "H7": {"Vzz_1e21_V_per_m2": 2.84, "asymmetry": 0.07, "isotope": "2H", "quadrupole_coupling_size_MHz": 0.197, "highest_NQR_line_MHz": 0.151}, "H8": {"Vzz_1e21_V_per_m2": 2.78, "asymmetry": 0.08, "isotope": "2H", "quadrupole_coupling_size_MHz": 0.192, "highest_NQR_line_MHz": 0.148}, "H9": {"Vzz_1e21_V_per_m2": 2.69, "asymmetry": 0.08, "isotope": "2H", "quadrupole_coupling_size_MHz": 0.186, "highest_NQR_line_MHz": 0.143}, "H10": {"Vzz_1e21_V_per_m2": 2.84, "asymmetry": 0.08, "isotope": "2H", "quadrupole_coupling_size_MHz": 0.196, "highest_NQR_line_MHz": 0.151}, "H11": {"Vzz_1e21_V_per_m2": 3.28, "asymmetry": 0.13, "isotope": "2H", "quadrupole_coupling_size_MHz": 0.227, "highest_NQR_line_MHz": 0.178}, "H12": {"Vzz_1e21_V_per_m2": 2.76, "asymmetry": 0.07, "isotope": "2H", "quadrupole_coupling_size_MHz": 0.191, "highest_NQR_line_MHz": 0.147}, "Br1": {"Vzz_1e21_V_per_m2": 78.8, "asymmetry": 0.13, "Vzz_axis": "towards a neighbouring C", "isotope": "79Br", "quadrupole_coupling_size_MHz": 588, "highest_NQR_line_MHz": 295}, "Br2": {"Vzz_1e21_V_per_m2": 79.8, "asymmetry": 0.1, "Vzz_axis": "towards a neighbouring C", "isotope": "79Br", "quadrupole_coupling_size_MHz": 596, "highest_NQR_line_MHz": 298}}}, "structure": {"cell": {"a": 7.924, "b": 10.64, "c": 11.462, "alpha": 62.13, "beta": 77, "gamma": 83.96}, "sites": [["Zn", "1a", 0, 0, 0], ["C", "2i", 0.0091, 0.9624, 0.3971], ["C", "2i", 0.014, 0.5666, 0.6845], ["C", "2i", 0.0195, 0.9224, 0.285], ["C", "2i", 0.0986, 0.6738, 0.6869], ["C", "2i", 0.1063, 0.49, 0.6198], ["C", "2i", 0.1404, 0.0649, 0.5038], ["C", "2i", 0.1504, 0.0262, 0.4018], ["C", "2i", 0.1524, 0.2777, 0.9497], ["C", "2i", 0.1671, 0.4575, 0.2522], ["C", "2i", 0.2698, 0.7018, 0.6218], ["C", "2i", 0.2784, 0.527, 0.5581], ["C", "2i", 0.2797, 0.3755, 0.9147], ["C", "2i", 0.3281, 0.1664, 0.8369], ["C", "2i", 0.4223, 0.5399, 0.1906], ["C", "2i", 0.4396, 0.3648, 0.8385], ["C", "2i", 0.4637, 0.259, 0.7967], ["O", "2i", 0.0421, 0.9868, 0.815], ["O", "2i", 0.0888, 0.8064, 0.3012], ["O", "2i", 0.2146, 0.8675, 0.0493], ["O", "2i", 0.261, 0.5567, 0.253], ["O", "2i", 0.2809, 0.7112, 0.915], ["N", "2i", 0.1762, 0.1737, 0.9131], ["N", "2i", 0.2618, 0.3865, 0.1948], ["N", "2i", 0.36, 0.6312, 0.5574], ["N", "2i", 0.4267, 0.4384, 0.1564], ["H", "2i", 0.0308, 0.7336, 0.738], ["H", "2i", 0.0469, 0.4033, 0.6188], ["H", "2i", 0.0274, 0.2811, 0.0104], ["H", "2i", 0.1783, 0.8192, 0.1485], ["H", "2i", 0.2433, 0.7973, 0.0153], ["H", "2i", 0.2557, 0.7929, 0.8353], ["H", "2i", 0.2556, 0.4563, 0.9484], ["H", "2i", 0.3388, 0.7854, 0.6208], ["H", "2i", 0.3551, 0.4685, 0.5082], ["H", "2i", 0.3402, 0.0817, 0.8083], ["H", "2i", 0.3882, 0.6683, 0.8868], ["H", "2i", 0.4154, 0.7525, 0.2642], ["Br", "2i", 0.3226, 0.1608, 0.5111], ["Br", "2i", 0.3529, 0.0552, 0.2683]], "relaxed_in": "r²SCAN+rVV10", "starting_structure": "a measured one from the Crystallography Open Database"}, "ground_state": {"method": "r²SCAN+rVV10", "program": "dft", "energy_above_hull_meV_per_atom": 301, "magnetic_order": "none"}, "notes_on_the_results": {"notes": ["By Löwdin's projections, Br1's p orbital along the axis of Vzz holds 1.17 electrons, and the two across it 1.93 each on average; Br2's p orbital along the axis of Vzz holds 1.17 electrons, and the two across it 1.93 each on average. These counts move charge from anions to cations, so they compare only between sites with like neighbours, and to about 0.03 electron. In our tests such counts followed large changes of a gradient, but not always those of about 10%.", "Where the asymmetry is near 1, Vzz's sign and axis say little.", "The remaining notes are on the crystal's structure and ground state.", "Its volume ends 6% smaller than in the measured structure from which it began. The calculation leaves out thermal and zero-point expansion."]}, "run_times": {"this_property": ["r²SCAN+rVV10 single point with electric field gradients (79 atoms, 60 k-points): 63 s on 16 vCPUs (AMD EPYC).", "r²SCAN+rVV10 single point (79 atoms, 60 k-points): 82 s on 16 vCPUs (AMD EPYC).", "Together these used 39 vCPU-minutes."]}}